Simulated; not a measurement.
{"formula": "CaB2O2(OH)4", "space_group": "C2/c", "property": "electronic permittivity and Born charges", "method": {"name": "HSE06 perturbation theory, with the ions held, on the structure from r²SCAN", "program": "dft", "known_error": "In our tests of HSE06 on 19 crystals without moments, the electronic permittivity was typically 2% from the measured one, and at worst 35% too low, but no tested crystal was molecular or hydrogen-bonded."}, "notes": ["The indices and the reflectance, at normal incidence, hold well below the gap and above the vibrations, and the polarisability is by Clausius and Mossotti's relation. A single permittivity is a mean over directions, and the single index and the reflectance follow from the mean electronic permittivity. The principal indices are listed lowest first, and the birefringence is their spread.", "Tensors have x along a and y in the plane of a and b, and a Born tensor is that of the atom at its site's listed position, with a row for each direction of the field. An element's sites are numbered in the structure's order.", "The structure's stability wasn't tested in HSE06.", "The remaining notes are on the crystal's structure and ground state.", "The gap in r²SCAN is typically 20 to 30% too narrow, by our tests."], "structure": {"cell": {"a": 10.02, "b": 9.524, "c": 4.42, "beta": 90.97}, "sites": [["Ca", "4e", 0, 0.2101, 0.25], ["H", "8f", 0.1149, 0.4759, 0.369], ["H", "8f", 0.2025, 0.2801, 0.7262], ["B", "8f", 0.2082, 0.0689, 0.8113], ["O", "8f", 0.1429, 0.2007, 0.7061], ["O", "8f", 0.142, 0.4166, 0.1997], ["O", "8f", 0.1669, 0.049, 0.1238]], "relaxed_in": "r²SCAN", "starting_structure": "a measured one from the Crystallography Open Database"}, "values": {"electronic_permittivity": 2.55, "refractive_index": 1.6, "principal_refractive_indices": [1.581, 1.606, 1.607], "birefringence": 0.026, "reflectance_below_the_gap": 0.053, "electronic_polarisability_Å3_per_formula_unit": 8.59, "electronic_permittivity_tensor": [[2.5, 0, 0], [0, 2.58, 0], [0, 0, 2.58]], "born_charges_e": [{"site": "Ca", "mean": 2.44, "tensor": [[2.74, 0, 0], [0, 2.32, 0], [-0.01, 0, 2.26]]}, {"site": "H1", "mean": 0.56, "tensor": [[0.4, 0.02, 0.02], [-0.01, 0.52, 0.29], [-0.01, 0.33, 0.77]]}, {"site": "H2", "mean": 0.47, "tensor": [[0.37, 0.12, -0.03], [0.14, 0.59, 0.04], [-0.01, 0.05, 0.47]]}, {"site": "B", "mean": 2.26, "tensor": [[2.0, -0.06, -0.07], [-0.02, 2.31, 0.04], [-0.07, 0.11, 2.47]]}, {"site": "O1", "mean": -1.34, "tensor": [[-1.11, 0.19, -0.08], [0.22, -1.59, 0.2], [-0.12, 0.17, -1.32]]}, {"site": "O2", "mean": -1.45, "tensor": [[-1.72, -0.2, 0.07], [-0.09, -1.28, 0.06], [0.09, 0.02, -1.36]]}, {"site": "O3", "mean": -1.72, "tensor": [[-1.31, 0.2, 0.09], [0.18, -1.7, 0.38], [0.12, 0.44, -2.15]]}]}, "measured": ["Measured: refractive index 1.585 (vimsite, at 589 nm, least principal value).", "Measured: refractive index 1.614 (vimsite, at 589 nm, middle principal value)."], "ground_state": {"method": "r²SCAN", "program": "dft", "energy_above_hull_meV_per_atom": 1, "magnetic_order": "none"}, "run_times": {"this_property": ["HSE06 single point (26 atoms, 16 k-points): 16 s on 16 vCPUs (Intel Xeon).", "HSE06 DFPT permittivity and Born charges with their ground state (26 atoms, 16 k-points, further k-points of its own for the field's response): 82 s on 16 vCPUs (Intel Xeon).", "Together these used 26 vCPU-minutes."]}}